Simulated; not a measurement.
{"formula": "Gd2Co12P7", "space_group": "P-6", "property": "plasma frequency and Fermi velocity", "method": {"name": "r²SCAN", "program": "The DFT code and BoltzTraP2 26.3.1", "known_error": "In our tests on 28 metals, its plasma frequencies missed the measured ones by 13% in the median and were mostly too high, most of all in the magnets Fe and FeSn, at 1.7 and 2.6 times the measured."}, "notes": ["BoltzTraP2 interpolated the bands from 260 irreducible k-points. The sums over the Fermi surface are at 300 K, without spin–orbit coupling. The plasma frequency is Drude's, unscreened. All electrons are taken to have one mean free path λ, which isn't calculated. Correlations that make electrons heavier are left out.", "These are the figures of the magnetic order that is given, and can change much with that order.", "The remaining notes are on the crystal's structure and ground state.", "r²SCAN can give a metal moments that are too large, or that the real one lacks, and can choose the wrong order."], "structure": {"cell": {"a": 8.92, "c": 3.643}, "sites": [["Gd", "1a", 0, 0, 0], ["Gd", "1d", "1/3", "2/3", 0.5], ["Co", "3j", 0.0938, 0.3928, 0], ["Co", "3j", 0.3938, 0.2144, 0], ["Co", "3k", 0.0497, 0.7646, 0.5], ["Co", "3k", 0.548, 0.1224, 0.5], ["P", "1e", "2/3", "1/3", 0], ["P", "3j", 0.0773, 0.6351, 0], ["P", "3k", 0.2643, 0.042, 0.5]], "relaxed_in": "r²SCAN", "starting_structure": "a calculated one from the Open Quantum Materials Database"}, "values": {"plasma_frequency_eV": 1.41, "rms_fermi_velocity_1e5_m_per_s": 1.63, "resistivity_times_mean_free_path_1e-16_ohm_m2": 46.8, "lowest_plasma_frequency_eV": 1.36, "highest_plasma_frequency_eV": 1.49, "resistivity_times_mean_free_path_along_best_axis_1e-16_ohm_m2": 39.7, "resistivity_times_mean_free_path_along_worst_axis_1e-16_ohm_m2": 51.5, "spin_polarisation_of_current_percent": 68}, "ground_state": {"method": "r²SCAN", "program": "dft", "energy_above_hull_meV_per_atom": 0, "magnetic_order": "ferromagnetic"}, "notes_on_the_results": {"notes": ["The plasma frequency is 1.36 eV in the ab plane and 1.49 along c, with a root mean square of 1.41.", "The resistivity times λ is 51.5 × 10⁻¹⁶ Ω m² in the ab plane and 39.7 along c, with a harmonic mean of 46.8.", "The mean plasma frequency is 1.29 eV for the majority spin and 0.56 eV for the minority spin, which add in squares. In these sums the two spins have 0.30 and 0.04 states per eV and atom, with root-mean-square velocities of 1.59 and 1.94 × 10⁵ m/s. With one relaxation time, the current's spin polarisation is 68%, in favour of the majority spin."]}, "run_times": {"this_property": ["r²SCAN single point with band energies, 8 runs (21 atoms, 504 k-points, spin-polarised): from 67 s (bands at 42 k-points) to 2.4 min (bands at 160 k-points) on 16 vCPUs (AMD EPYC), summing to 14 min.", "BoltzTraP2, band interpolation and Boltzmann transport, 3 runs (21 atoms, 18 bands): from 6 s (260 irreducible k-points) to 8 s (120 irreducible k-points) on 4 vCPUs (AMD EPYC), summing to 22 s.", "Together these used 3.7 vCPU-hours."]}}